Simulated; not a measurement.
{"formula": "Sr2IrAu3Ge4", "space_group": "P-4m2", "property": "plasma frequency and Fermi velocity", "method": {"name": "r²SCAN", "program": "The DFT code and BoltzTraP2 26.3.1", "known_error": "In our tests on 28 metals, its plasma frequencies missed the measured ones by 13% in the median and were mostly too high, most of all in the magnets Fe and FeSn, at 1.7 and 2.6 times the measured."}, "notes": ["BoltzTraP2 interpolated the bands from 1560 irreducible k-points. The sums over the Fermi surface are at 300 K, without spin–orbit coupling. The plasma frequency is Drude's, unscreened. All electrons are taken to have one mean free path λ, which isn't calculated. Correlations that make electrons heavier are left out."], "values": {"plasma_frequency_eV": 4.79, "rms_fermi_velocity_1e5_m_per_s": 6.14, "resistivity_times_mean_free_path_1e-16_ohm_m2": 14.3, "lowest_plasma_frequency_eV": 2.9, "highest_plasma_frequency_eV": 5.5, "resistivity_times_mean_free_path_along_best_axis_1e-16_ohm_m2": 10.5, "resistivity_times_mean_free_path_along_worst_axis_1e-16_ohm_m2": 50.6}, "structure": {"cell": {"a": 4.428, "c": 10.612}, "sites": [["Sr", "2g", 0, 0.5, 0.2475], ["Ir", "1a", 0, 0, 0], ["Au", "1b", 0.5, 0.5, 0], ["Au", "2g", 0, 0.5, 0.6373], ["Ge", "1c", 0.5, 0.5, 0.5], ["Ge", "1d", 0, 0, 0.5], ["Ge", "2g", 0, 0.5, 0.8803]], "relaxed_in": "r²SCAN", "starting_structure": "a calculated one from the Alexandria database"}, "ground_state": {"method": "r²SCAN", "program": "dft", "energy_above_hull_meV_per_atom": 73, "magnetic_order": "none"}, "notes_on_the_results": {"notes": ["The plasma frequency is 5.50 eV in the ab plane and 2.90 along c, with a root mean square of 4.79. On their own k-mesh, these sums have 0.49 states per eV and atom at the Fermi level.", "The resistivity times λ is 10.5 × 10⁻¹⁶ Ω m² in the ab plane and 50.6 along c, with a harmonic mean of 14.3."]}, "run_times": {"this_property": ["r²SCAN single point with band energies (10 atoms, 256 k-points, bands at 50 k-points): 28 s on 4 vCPUs (AMD EPYC).", "r²SCAN single point with band energies, 9 runs (10 atoms, 256 k-points): from 16 s (bands at 105 k-points) to 42 s (bands at 780 k-points) on 16 vCPUs (AMD EPYC), summing to 4.8 min.", "BoltzTraP2, band interpolation and Boltzmann transport, 5 runs (10 atoms, 6 bands): from 6 s (50 irreducible k-points) to 19 s (1,560 irreducible k-points) on 4 vCPUs (AMD EPYC), summing to 51 s.", "Together these used 82 vCPU-minutes."]}}